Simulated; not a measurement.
{"formula": "C7H5FO3", "space_group": "P2_1/c", "property": "refractive index and optical absorption", "method": {"name": "r²SCAN+rVV10 by independent particles, moved to HSE06's gap, without excitons, local fields, phonons or spin–orbit coupling", "program": "dft", "known_error": "In our tests on three crystals of molecules or rare-gas atoms the refractive index was 6 to 9% too high, partly because their relaxed cells are denser than the measured ones."}, "notes": ["Local fields, which are strong in a molecule or a molecular ion, would lower the index most along its bonds, and can halve the birefringence, though they hardly changed a carbonate's.", "The onsets rest on HSE06's gap, which is too narrow in such crystals, and leave out excitons, which lower a real edge and so take back much of that error, or reverse it. In our two tests, that gap lay 0.3 and 0.4 eV above the measured edge of absorption.", "Coordinates of k are in the reciprocal axes of the conventional cell.", "The remaining notes are on the crystal's structure and ground state.", "In a crystal of molecules, the gap in r²SCAN+rVV10 was typically 35 to 45% narrower than by G₀W₀ in our tests."], "values": {"refractive_index_at_long_wavelengths": 1.79, "electronic_permittivity": 3.2, "refractive_index_at_589_nm": 1.85, "refractive_index_at_589_nm_by_polarisation": {"at 35° from c": 1.69, "along b": 1.82, "at 47° from a": 2.01}, "birefringence_at_long_wavelengths": 0.287, "birefringence_at_589_nm": 0.317, "abbe_number": 17, "onset_of_direct_absorption_at_1_per_μm_eV": 3.77, "onset_above_band_gap_eV": 0.02, "onset_of_direct_absorption_at_10_per_μm_eV": 3.99, "direct_absorption_at_589_nm_per_μm": 0, "efficiency_of_an_ideal_solar_cell_0.5_μm_thick_by_direct_absorption_percent": 0.3}, "structure": {"cell": {"a": 5.207, "b": 5.088, "c": 22.699, "beta": 101.76}, "sites": [["C", "4e", 0.0645, 0.2315, 0.062], ["C", "4e", 0.0768, 0.0262, 0.1074], ["C", "4e", 0.0809, 0.6256, 0.1928], ["C", "4e", 0.1338, 0.1514, 0.3539], ["C", "4e", 0.1384, 0.1498, 0.8965], ["C", "4e", 0.2886, -0.0114, 0.1558], ["C", "4e", 0.2956, 0.7054, 0.6983], ["H", "4e", 0.0823, 0.4723, 0.2261], ["H", "4e", 0.2287, -0.0153, 0.5317], ["H", "4e", 0.3018, 0.0222, 0.3588], ["H", "4e", 0.3222, -0.0277, 0.9642], ["H", "4e", 0.4651, 0.7228, 0.7345], ["O", "4e", 0.1367, 0.7411, 0.9782], ["O", "4e", 0.2697, 0.1173, 0.5648], ["O", "4e", 0.3506, 0.1311, 0.9406], ["F", "4e", 0.4962, 0.1505, 0.1626]], "relaxed_in": "r²SCAN+rVV10", "starting_structure": "a measured one from the Crystallography Open Database"}, "ground_state": {"method": "r²SCAN+rVV10", "program": "dft", "energy_above_hull_meV_per_atom": 215, "magnetic_order": "none"}, "notes_on_the_results": {"notes": ["Every transition is moved up by 0.78 eV, which makes the least direct gap 3.75 eV, as in HSE06. That is also its band gap.", "The transition across r²SCAN+rVV10's least direct gap, at the zone-boundary point k = (0.5, 0, 0), is weak: its Kane energy 2|p|²/m is 0.34 eV, as a mean over polarisations. That is summed over the 2 transitions within about 0.03 eV of the lowest. The first transition at that point whose mean Kane energy is 1 eV or more lies 1.20 eV higher.", "Some polarisation reaches 1 per μm at 3.75 eV, and at 3.98 eV all of them do, a spread of 0.23 eV. The first polarisation lies along b and the last nearly perpendicular to the ab plane, 90° apart.", "Up to 11 eV, the mean ε₂, smoothed by 0.1 eV, has 6 peaks, of which the lowest in energy and the most prominent are 2.8 at 4.2 eV, 4.6 at 5.1 eV, 5.2 at 5.8 eV and 4.6 at 6.7 eV.", "The remaining notes are on the crystal's structure and ground state.", "Its volume ends 6% smaller than in the measured structure from which it began. The calculation leaves out thermal and zero-point expansion."]}, "run_times": {"this_property": ["HSE06 single point with band energies (64 atoms, 25 k-points, bands at 7 k-points): 43 s on 32 vCPUs (Intel Xeon).", "r²SCAN+rVV10 single point with independent-particle optics (64 atoms, 30 k-points, 264 bands, k·p interpolation between the k-points): 41 s on 16 vCPUs (Intel Xeon).", "r²SCAN+rVV10 single point with independent-particle optics (64 atoms, 30 k-points, 1 k-point for the optics, 88 empty bands): 17 s on 16 vCPUs (AMD EPYC).", "Together these used 38 vCPU-minutes."]}}